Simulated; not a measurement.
{"formula": "Sc12ZnIn3", "space_group": "P4/mmm", "property": "a calculation that gave no result", "of": {"calculation": "magnetocrystalline anisotropy", "settings": {"functional": "r2SCAN", "self-consistent": false}}, "method": {"name": "magnetocrystalline anisotropy, for the crystal as relaxed in r²SCAN", "program": "dft"}, "notes": ["The remaining notes are on the crystal's structure and ground state.", "r²SCAN can give a metal moments that are too large, or that the real one lacks, and can choose the wrong order."], "structure": {"cell": {"a": 4.5, "c": 17.917}, "sites": [["Sc", "1a", 0, 0, 0], ["Sc", "1b", 0, 0, 0.5], ["Sc", "2g", 0, 0, 0.2463], ["Sc", "4i", 0, 0.5, 0.1192], ["Sc", "4i", 0, 0.5, 0.3732], ["Zn", "1c", 0.5, 0.5, 0], ["In", "1d", 0.5, 0.5, 0.5], ["In", "2h", 0.5, 0.5, 0.2461]], "relaxed_in": "r²SCAN", "starting_structure": "a calculated one from the Alexandria database"}, "ground_state": {"method": "r²SCAN", "program": "dft", "energy_above_hull_meV_per_atom": 44, "magnetic_order": "ferromagnetic"}, "notes_on_the_results": {"notes": ["The anisotropy is not settled, since the spins' response to spin–orbit coupling could not be solved."]}, "run_times": {"this_calculation": ["r²SCAN single point with force-theorem magnetic anisotropy, stopped by an error (16 atoms, 128 k-points, spin-polarised): 51 s on 16 vCPUs (AMD EPYC)."]}}